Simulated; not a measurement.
{"formula": "Cu2ZnSnTe2Se2", "space_group": "C2", "property": "Seebeck coefficient against doping and temperature", "of": {"carriers": "electrons"}, "method": {"name": "Boltzmann equation at a constant relaxation time, on r²SCAN's bands with spin–orbit coupling and without rVV10", "program": "The DFT code and BoltzTraP2 26.3.1", "known_error": "In our tests on six undoped semimetals at 300 K, it had the wrong sign in four, and missed the measured coefficients by 9 to 177 μV/K. In later tests with the DFT code on ScAs and WSi₂, whose bands overlap by over 1 eV, it had the right signs, and missed their small coefficients by up to 7 μV/K. In our tests on 18 doped crystals with gaps under 1 eV in r²SCAN, it missed 76 measured coefficients by 24 μV/K in the median, and nine in ten by under 100."}, "notes": ["BoltzTraP2 interpolated the bands from 470 k-points that symmetry leaves distinct, and misses further points near the edges by about 2 meV.", "The undoped values hang on the gap, and the coefficient above all on the assumption that electrons and holes have the same relaxation time.", "Each mass is that of one parabolic band with as many electrons and the same conductivity or Seebeck coefficient. Those are of the electrons alone, and count the undoped crystal's own among them.", "The values without an axis are for grains of all orientations side by side. In so low a symmetry the axes are the conductivity's principal ones, which are found anew at each doping and temperature.", "While one sign of carrier conducts, the coefficient depends on how the relaxation time changes with energy, and not on its length. The second set of values has scattering in proportion to the density of states, which in doped crystals missed measurements by more, nearly always falling short, and sometimes had the wrong sign.", "The highest power factor is sought among the dopings of 10¹⁷ to 10²¹ per cm³ that give the coefficient the carriers' own sign, and leave the Fermi level within 0.5 eV of the gap.", "Doping only moves the Fermi level in the static crystal's bands, which is crude at 10²¹ per cm³. Phonon drag and polarons are left out, and whether the crystal can be so doped or so heated isn't calculated.", "The remaining notes are on the crystal's structure and ground state.", "r²SCAN+rVV10 puts Cu's and Ag's filled d levels too high, so such a compound's gap is typically 0.6 to 1.1 eV too narrow, and can close."], "caution": "Some of these results are doubtful; see the notes after them.", "values": {"net_doping_per_cm3": [1e+18, 1e+19, 1e+20, 1e+21], "seebeck_coefficient_microvolt_per_K": {"300 K": [-118, -162, -63, -20], "600 K": [-76, -107, -115, -44], "900 K": [-52, -66, -126, -66]}, "seebeck_coefficient_with_scattering_by_density_of_states_microvolt_per_K": {"300 K": [-136, -120, -23, 12], "600 K": [-111, -110, -52, 23], "900 K": [-92, -91, -69, 22]}, "seebeck_coefficient_by_axis_microvolt_per_K": {"best conducting": {"300 K": [-101, -161, -64, -24], "600 K": [-74, -106, -117, -51], "900 K": [-58, -73, -132, -74]}, "second": {"300 K": [-129, -165, -64, -24], "600 K": [-87, -116, -119, -51], "900 K": [-66, -80, -136, -75]}, "third": {"300 K": [-127, -160, -59, 5], "600 K": [-66, -96, -104, -6], "900 K": [-22, -36, -99, -19]}}, "conductivity_over_relaxation_time_1e18_per_ohm_m_s": {"300 K": [0.66, 1.3, 9.7, 44], "600 K": [2.6, 2.9, 9.1, 43], "900 K": [5.6, 5.8, 9.3, 41]}, "conductivity_over_relaxation_time_by_axis_1e18_per_ohm_m_s": {"best conducting": {"300 K": [0.77, 1.5, 11, 58], "600 K": [3.1, 3.4, 11, 56], "900 K": [6.4, 6.7, 11, 53]}, "second": {"300 K": [0.69, 1.4, 11, 57], "600 K": [2.8, 3.1, 10, 55], "900 K": [6.1, 6.3, 10, 52]}, "third": {"300 K": [0.52, 1.1, 7.3, 18], "600 K": [2.0, 2.3, 6.7, 18], "900 K": [4.3, 4.4, 6.5, 18]}}, "undoped_seebeck_coefficient_microvolt_per_K": {"300 K": -96, "600 K": -73, "900 K": -50}, "undoped_seebeck_coefficient_with_scattering_by_density_of_states_microvolt_per_K": {"300 K": -131, "600 K": -110, "900 K": -91}, "undoped_seebeck_coefficient_by_axis_microvolt_per_K": {"best conducting": {"300 K": -77, "600 K": -70, "900 K": -57}, "second": {"300 K": -108, "600 K": -83, "900 K": -64}, "third": {"300 K": -109, "600 K": -62, "900 K": -20}}, "undoped_conductivity_over_relaxation_time_1e18_per_ohm_m_s": {"300 K": 0.63, "600 K": 2.6, "900 K": 5.6}, "undoped_conductivity_over_relaxation_time_by_axis_1e18_per_ohm_m_s": {"best conducting": {"300 K": 0.74, "600 K": 3.0, "900 K": 6.4}, "second": {"300 K": 0.65, "600 K": 2.8, "900 K": 6.1}, "third": {"300 K": 0.48, "600 K": 2.0, "900 K": 4.3}}, "undoped_carriers_of_each_sign_per_cm3": {"300 K": 3.7e+18, "600 K": 1.8e+19, "900 K": 4.6e+19}, "fermi_level_above_the_conduction_band_bottom_eV": {"300 K": [-0.01, 0.03, 0.16, 0.48], "600 K": [0.01, 0.02, 0.14, 0.47], "900 K": [0.02, 0.03, 0.12, 0.44]}, "conductivity_mass_in_electron_masses": {"300 K": [0.23, 0.24, 0.29, 0.64], "600 K": [0.27, 0.28, 0.32, 0.65], "900 K": [0.34, 0.34, 0.37, 0.69]}, "seebeck_mass_in_electron_masses": {"300 K": [0.41, 0.41, 0.46, 0.66], "600 K": [0.44, 0.45, 0.48, 0.74], "900 K": [0.5, 0.5, 0.53, 0.76]}, "highest_power_factor_over_relaxation_time_1e10_W_per_m_K2_s": {"300 K": 4.5, "600 K": 12, "900 K": 20}, "doping_at_that_power_factor_per_cm3": {"300 K": 3e+19, "600 K": 1e+20, "900 K": 3e+20}, "seebeck_coefficient_at_that_power_factor_microvolt_per_K": {"300 K": -116, "600 K": -107, "900 K": -102}, "gap_of_these_bands_eV": 0.04}, "structure": {"cell": {"a": 13.128, "b": 5.882, "c": 5.869, "beta": 116.36}, "sites": [["Cu", "4c", 0.25, 0, 0.2766], ["Zn", "2a", 0, 0.5186, 0], ["Sn", "2b", 0, 0.9775, 0.5], ["Te", "4c", 0.1383, 0.2591, 0.8968], ["Se", "4c", 0.1333, 0.7389, 0.3715]], "relaxed_in": "r²SCAN+rVV10", "starting_structure": "a calculated one from the Open Quantum Materials Database"}, "ground_state": {"method": "r²SCAN+rVV10", "program": "dft", "energy_above_hull_meV_per_atom": 36, "magnetic_order": "none"}, "notes_on_the_results": {"notes": ["The undoped crystal's own electrons and holes change the coefficient by 10 μV/K or more up to 10¹⁹ per cm³ at 300 K, up to 10¹⁹ at 600 K and up to 10²⁰ at 900 K, and the second set's often at heavier doping and lower temperature too. Those values hang on the gap, and on giving electrons and holes the same relaxation time. r²SCAN usually makes a gap too narrow. HSE06 gives these bands a gap of 0.50 eV.", "The bands have a gap of 0.04 eV, against a gap of 0.08 eV without spin–orbit coupling. A narrow gap or an overlap can change much with the method, and these results with it.", "Within 0.3 eV of their bottom, the conduction bands have minima at the zone-boundary point k = (0.5, 0.5, −0.5) (2 valleys) and at Γ (one valley). Here k is in the reciprocal axes of the conventional cell. Valleys with a barrier of under 15 meV between them count as one."]}, "run_times": {"this_property": ["r²SCAN single point (8 atoms, 48 k-points): 9 s on 4 vCPUs (AMD EPYC).", "r²SCAN single point (8 atoms, 432 k-points): 16 s on 16 vCPUs (AMD EPYC).", "r²SCAN single point with band energies (8 atoms, 245 k-points, bands at 282 k-points): 23 s on 16 vCPUs (AMD EPYC).", "r²SCAN single point with band energies, 2 runs (8 atoms, 245 k-points, bands at 5 k-points): 15 to 18 s each on 4 vCPUs (AMD EPYC).", "r²SCAN+SOC single point with band energies, 4 runs (8 atoms, 245 k-points): from 50 s (bands at 47 k-points) to 2.2 min (bands at 237 k-points) on 16 vCPUs (AMD EPYC), summing to 5.7 min.", "BoltzTraP2, band interpolation and Boltzmann transport (8 atoms, 8 bands, 470 irreducible k-points): 24 s on 4 vCPUs (AMD EPYC).", "BoltzTraP2, band interpolation and search for valleys (8 atoms, 8 bands, 470 irreducible k-points): 23 s on 4 vCPUs (AMD EPYC).", "Together these used 1.8 vCPU-hours."]}}